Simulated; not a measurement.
{"title": "Cl• breaking the Si–Si chain bond of (*Si)(*SiH)SiCl₂, on Si(110), with one H on each top Si atom (after 1 HCl)", "sort": "a radical's attack on a chain bond", "process": "chemical etching, by neutral molecules or atoms in a vacuum, with no ions, light or solvent", "equation": "(*Si)(*SiH)SiCl₂ + Cl(g) → (*Si)SiCl₃ + *SiH•", "notation": "A star marks an atom that is bound to the rest of the solid, a dot a dangling bond, and (g) one molecule or atom in the gas.", "surface": "Si(110), with one H on each top Si atom. On the reacting Si atom, Cl took the place of H. The surface had already been through (*Si)(*SiH)₂SiCl + HCl(g) → (*Si)(*SiH)SiCl₂ + *SiH₂. Each earlier step gave the lowest such product that a search found, whatever its barrier.", "molecules": ["Cl, chlorine atom"], "series": [{"series": "A radical breaks one of a surface atom's bonds (the etchant: Cl; the surface: Si(110), with one H on each top Si atom; the site: 1; the atom's end groups: Cl₂; the atom's bonds to the solid: 2; the atom that the radical attacks: the reacting one; the earlier steps: 1 × HCl; the kind of bond: one to the solid)", "what_changes": "the bond", "here": "to *SiH (a chain bond)"}, {"series": "A radical breaks one of a surface atom's bonds (the etchant: Cl; the atom's end groups: Cl₂; the atom's bonds to the solid: 2; the atom that the radical attacks: the reacting one; the earlier steps: 1 × HCl; the kind of bond: one to the solid)", "what_changes": "the surface and its site, and where an atom has unlike bonds the one that breaks", "here": "Si(110), with one H on each top Si atom; site 1; (*Si)(*SiH)SiCl₂; bond to *SiH (a chain bond)"}, {"series": "A radical breaks one of a surface atom's bonds (the etchant: Cl; the surface: Si(110), with one H on each top Si atom; the site: 1; the atom's end groups at first: Cl; the atom that the radical attacks: the reacting one; the kind of bond: one to the solid; the earlier steps' gas: HCl)", "what_changes": "the number of earlier steps on that atom, and where an atom has unlike bonds the one that breaks", "here": "1, (*Si)(*SiH)SiCl₂, bond to *SiH (a chain bond)"}, {"series": "A radical breaks one of a surface atom's bonds (the etchant: X; the surface: Si(110), with one H on each top Si atom; the site: 1; the bond: to *SiH (a chain bond); the atom's end groups: X₂; the atom's bonds to the solid: 2; the atom that the radical attacks: the reacting one; the earlier steps: 1 × HX)", "what_changes": "the halogen X", "here": "Cl"}], "method": {"slab": "The slab was cut from the bulk crystal, with 5 atomic layers and an H-capped back. The lowest layer and its H are held. For this record DFT relaxed all but the 24 held atoms of the slab's 86 (Si₆₀H₂₄Cl₂), in a periodic cell of 11.53 by 10.87 Å at 90° (1.25 nm²) that is 22.5 Å high.", "dft": "Plane-wave PAW DFT, with a cutoff of 510 eV (around which the plane waves fade out), a 2×2 mesh of k-points shifted from Γ by 0.5 and 0.5 of a step, Gaussian smearing of 0.01 eV and a dipole correction. Each gas is one molecule in a box, at the same cutoff. Structures were converged on r²SCAN+rVV10's own forces, to 0.03 eV/Å unless a doubt says otherwise, by our optimiser, in which a learned potential only chooses the next point. Each energy is then a single point with a search for lower electronic states, magnetic ones included. The values in HSE06-D3(BJ), rev-vdW-DF2 and RPBE are such single points on r²SCAN+rVV10's structures, and not those methods' own minima or saddles. RPBE has no dispersion term, so can put a state that dispersion binds, as it does a large adsorbed molecule, far too high.", "search": "Paths were searched with the potential PET-MAD (PET-MAD-S 1.6, learned from r²SCAN without spin), with D3(BJ) added. From 1 choice of reacting atoms it relaxed 80 poses with the bonds half made, tried to climb from 3 of them to saddles, and drove the bonds from 26 other starts, and found 0 paths. A path, or another reaction altogether, may exist. Beside those counts, a second search from 22 new starts, with another learned potential, offered DFT no further path. Paths that begin after some other reaction were refused. Products with no other broken bond were also sought from every side of the bond. A further try sought open lines along which to lead the etchant to the bond, but none looked promising in PET-MAD, so DFT followed none.", "warnings": "The optimiser's points go through the program's interface for dynamics, which can warn of a trajectory's energy whenever the search jumps to an unrelated structure. A real change of electronic state at a given structure shows against its single point, and is then listed as a doubt."}, "known_errors": ["For five abstractions of H from silanes and germane by H or Br atoms in the gas, whose measured activation energies are 0.03 to 0.22 eV, r²SCAN+rVV10 and HSE06-D3(BJ) gave no barrier, and CCSD(T) on r²SCAN+rVV10's paths was 67% too low, so all missed our mark. The highest step of one atom's removal didn't predict the measured activation energies of eight whole etches of Si and SiO₂, and missed our mark. Three of those, all by halogens or their atoms, had a stage for which no path to a stable product was found, and the other five were off by 0.8 eV on average (about 80%).", "In a random 44 steps with a whole barrier, a harder search from another seed moved that by a mean 0.04 eV (3%), and lowered no highest saddle by over 0.05 eV, but in two it found only a barrier 0.3 or 0.5 eV (5 or 48%) higher. Of eight with a partial or stray path, it lowered one by 1.05 eV (75% of those barriers' mean). Of 11 with no barrier, it gave a saddle in one. ", "Energies are electronic ones, extrapolated to no smearing, with no zero-point, thermal or entropy terms and no spin–orbit coupling. They hold for this slab and coverage, and the slab's size wasn't varied for this case.", "A surface that earlier steps prepared may not be in its lowest form. ", "So the lack of a path doesn't show that this step is hard.", "An earlier step can leave the site far uphill, by up to 4 eV on diamond and SiC and about 1 eV on H-ended (110) faces of Si and Ge. The next step can relieve that strain, which may then be half or more of its reaction energy."], "doubts": ["Semilocal DFT spreads an unpaired electron too widely, which usually lowers a radical's barriers, and can remove them.", "Spin–orbit coupling is left out. It lowers a free halogen atom more than a bound one, so energies from the gas are too low, slightly for Cl and most for I.", "Some of these results are doubtful; see the notes after them."], "reacting_bonds": {"mechanism_searched": "The radical binds to the reacting Si atom, and the bond parts. An attack on the bond's other atom is another step.", "where_the_product's_search_began": "directly", "bonds_to_form": ["Si49–Cl87"], "bonds_to_break": ["Si49–Si56"]}, "outcome": "No path for this step was found, so the barrier is unknown. The search ended thus: “The search with the potential found no path.” The product is the lowest that a separate search with the potential found, relaxed by DFT.", "values": [{"quantity": "barrier", "definition": "No path was found.", "eV": null}, {"quantity": "reaction energy, with further reactions", "definition": "The energy of the surface after the step less that of the reactants apart. It's negative where the step releases energy. It isn't that of the equation as written, since other bonds have changed too (in the surface after the step, Si49–Cl87 parted).", "eV": null, "withheld_because": ["The surface after the step isn't the equation's product, since Si49–Cl87 parted again as it relaxed."]}], "states": {"about": "All of these are r²SCAN+rVV10's, unless a key names another method. An atom's number is its place in the cell, and a bonded neighbour is any atom within about 1.3 times the sum of the covalent radii, which at a saddle can be a mere contact. Stiff vibrations are the harmonic ones above 1300 cm⁻¹, of the atoms around the reacting bonds alone. Bader's charges are left out where their basins were doubtful, and on a slab with covalent bonds between like atoms, where their signs can mislead. Löwdin's are on another scale, and are too positive by the electrons that their orbitals miss, as their mean shows. Atoms' moments are Hirshfeld's. A slab's gap and edges are those of the whole thin slab at its k-points, surface states and underside included, so they aren't the material's own. Those points omit Γ, so they can overstate even the slab's gap, and serve only to compare states. The dipole is the whole cell's, and is positive where its positive end is on top.", "in_order": [{"state": "the surface before the step", "is": "a minimum", "lengths_Å": {"Si49–Si56": 2.36}, "stiff_vibrations_per_cm": [2160, 2196], "bonded_neighbours_Å": {"Si49": "H86 1.91, Cl85 2.11, Cl84 2.11, Si56 2.36, Si46 2.44", "Si56": "H79 1.49, Si53 2.35, Si49 2.36, Si38 2.37"}, "loewdin_charges_e": {"Si49": 0.62, "Si56": 0.13, "mean of all atoms": 0.04}, "gap_eV": {"r²SCAN+rVV10": 2.02, "HSE06-D3(BJ)": 2.46}, "band_edges_from_the_vacuum_eV": {"r²SCAN+rVV10": {"highest_filled": -5.55, "lowest_empty": -3.52}, "HSE06-D3(BJ)": {"highest_filled": -5.8, "lowest_empty": -3.34}}, "dipole_e_Å": -0.19}, {"state": "the arriving gas", "is": "an atom of Cl", "bonded_neighbours_Å": {"Cl87": "none"}, "loewdin_charges_e": {"Cl87": 0.01, "mean of all atoms": 0.01}, "moments_muB": {"molecule": 1.0, "Cl87": 1.0}}, {"state": "the surface after the step", "is": "a minimum", "lengths_Å": {"Si49–Cl87": 3.02, "Si49–Si56": 3.1}, "stiff_vibrations_per_cm": [2195, 2199], "bonded_neighbours_Å": {"Si49": "H86 1.80, Cl85 2.09, Cl84 2.09, Si46 2.42", "Si56": "H79 1.48, Cl87 2.11, Si53 2.36, Si38 2.38", "Cl87": "Si56 2.11"}, "loewdin_charges_e": {"Si49": 0.61, "Si56": 0.41, "Cl87": -0.22, "mean of all atoms": 0.04}, "moments_muB": {"cell": 1.0, "Si49": 0.34}, "gap_eV": {"r²SCAN+rVV10": 0.94, "HSE06-D3(BJ)": 1.26}, "band_edges_from_the_vacuum_eV": {"r²SCAN+rVV10": {"highest_filled": -5.17, "lowest_empty": -4.23}, "HSE06-D3(BJ)": {"highest_filled": -5.38, "lowest_empty": -4.12}}, "dipole_e_Å": -0.25, "other_bonds_since_the_reactants": "Si56–Cl87 formed"}]}, "structures": {"about": "Positions in Å of the reacting groups and the atoms that hold them, with the vacuum along +z. The minima and saddles are r²SCAN+rVV10's. The slab is periodic in its plane, so two bonded atoms may be printed a cell apart.", "the surface before the step": "Si38 3.88 6.76 12.98; Si46 5.72 2.67 13.18; Si49 5.36 3.78 15.32; Si53 1.80 4.17 14.87; Si56 3.76 5.48 14.96; H79 3.72 6.39 16.14; Cl84 4.11 2.61 16.54; Cl85 6.84 3.82 16.82; H86 6.51 5.04 14.48", "the surface after the step": "Si38 3.86 6.79 13.00; Si46 5.74 2.63 13.11; Si49 5.50 3.64 15.30; Si53 1.77 4.10 14.91; Si56 3.33 5.85 15.13; H79 2.35 6.88 15.54; Cl84 4.04 2.74 16.50; Cl85 7.02 3.30 16.70; H86 6.41 5.10 14.77; Cl87 4.61 6.12 16.79"}, "notes_on_the_results": {"doubts": ["By the surface after the step, Si49–Cl87 parted too. The equation doesn't show that, and the energies include it."]}, "run_times": ["r²SCAN+rVV10 relaxation, with the learned potential PET-MAD choosing the steps, 10 runs (84 to 87 atoms): 39 to 1,633 s each on 16 vCPUs (AMD EPYC, Intel Xeon).", "r²SCAN+rVV10 single point, with a search for lower electronic states, 10 runs (84 to 87 atoms): 56 to 284 s each on 16 vCPUs (AMD EPYC, AMD EPYC 9755, Intel Xeon, Intel Xeon 6975P-C).", "search for the lowest product with the learned potential PET-MAD and D3(BJ), 3 runs (86 to 87 atoms): 112 to 259 s each on 16 vCPUs (AMD EPYC, Intel Xeon).", "r²SCAN+rVV10 relaxation of a molecule in the DFT code, with the learned potential PET-MAD choosing the steps, 2 runs (1 to 2 atoms): 11 to 75 s each on 8 vCPUs (AMD EPYC).", "r²SCAN+rVV10 single point of a molecule in the DFT code, with a search for lower electronic states, 2 runs (1 to 2 atoms): 14 to 127 s each on 8 vCPUs (AMD EPYC).", "relaxations with the learned potential PET-MAD and D3(BJ) (86 atoms): 123 s on 8 vCPUs (Intel Xeon).", "search for the step's paths with the learned potential PET-MAD and D3(BJ), 2 runs (87 atoms): 1,542 to 4,504 s each on 16 vCPUs (AMD EPYC, Intel Xeon).", "starts for a second search with the learned potential PET-MAD and D3(BJ), 2 runs (87 atoms): 259 to 283 s each on 8 vCPUs (AMD EPYC, Intel Xeon).", "searches for saddles and their ends with a learned potential, and not DFT, 2 runs (87 atoms): 213 to 377 s each on one shared H100.", "rev-vdW-DF2 single point of a molecule in the DFT code, with a search for lower electronic states (1 atoms): 102 s on 8 vCPUs (AMD EPYC).", "RPBE single point of a molecule in the DFT code, with a search for lower electronic states (1 atoms): 35 s on 8 vCPUs (AMD EPYC).", "HSE06-D3(BJ) single point of a molecule in the DFT code, with a search for lower electronic states (1 atoms): 33 s on 8 vCPUs (AMD EPYC).", "rev-vdW-DF2 single point, with a search for lower electronic states, 4 runs (86 to 87 atoms): 44 to 90 s each on 16 vCPUs (AMD EPYC, AMD EPYC 9755, Intel Xeon).", "RPBE single point, with a search for lower electronic states, 4 runs (86 to 87 atoms): 26 to 72 s each on 16 vCPUs (AMD EPYC, Intel Xeon).", "HSE06-D3(BJ) single point, with a search for lower electronic states, 4 runs (86 to 87 atoms): 13 to 27 s each on one H100.", "r²SCAN+rVV10 force constants by finite differences in the DFT code, 4 runs (86 to 87 atoms): 438 to 1,197 s each on 16 vCPUs (AMD EPYC, AMD EPYC 9755, Intel Xeon).", "r²SCAN+rVV10 force constants by finite differences in the DFT code (1 atoms): 80 s on 8 vCPUs (AMD EPYC).", "r²SCAN+rVV10 search for saddles and their ends in the DFT code, with the learned potential PET-MAD choosing the steps (87 atoms): 998 s on 16 vCPUs (Intel Xeon).", "search for open lines to the bond with the learned potential PET-MAD and D3(BJ) (87 atoms): 544 s on 16 vCPUs (AMD EPYC).", "search for an intact product with the learned potential PET-MAD and D3(BJ) (87 atoms): 375 s on 16 vCPUs (AMD EPYC)."]}